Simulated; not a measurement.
{"formula": "PbAlIO6", "space_group": "P312", "property": "refractive index and optical absorption", "method": {"name": "r²SCAN by independent particles, moved to HSE06's gap, without excitons, local fields, phonons or spin–orbit coupling", "program": "dft", "known_error": "In our tests on 54 crystals with direct gaps over 1.2 eV, it missed the refractive index measured below the gap by 3% on average, while Abbe numbers were about a quarter too high, and absorption near the edge was often only half the measured."}, "notes": ["If p, d or f levels of Pb and I form a band edge, spin–orbit coupling mixes them, which can shrink the spread between polarisations.", "The onsets share the error of HSE06's gap. In our tests on 150 semiconductors to which it gave 1 to 4 eV, HSE06 missed the measured gap by 0.3 eV on average, and was up to about 1 eV too narrow in ionic ones.", "In our tests on five halides of Tl or Pb, HSE06's gap with the coupling was 0.4 to 1.0 eV narrower than the measured one.", "The remaining notes are on the crystal's structure and ground state.", "The gap in r²SCAN is typically 20 to 30% too narrow, by our tests."], "caution": "Some of these results are doubtful; see the notes after them.", "values": {"refractive_index_at_long_wavelengths": 1.97, "electronic_permittivity": 3.87, "refractive_index_at_589_nm": 2.02, "refractive_index_at_589_nm_by_polarisation": {"across c": 2.01, "along c": 2.04}, "birefringence_at_long_wavelengths": 0.024, "birefringence_at_589_nm": 0.034, "abbe_number": 25, "onset_of_direct_absorption_at_1_per_μm_eV": 3.57, "onset_above_band_gap_eV": 0.22, "onset_of_direct_absorption_at_10_per_μm_eV": 4.19, "direct_absorption_at_589_nm_per_μm": 0, "efficiency_of_an_ideal_solar_cell_0.5_μm_thick_by_direct_absorption_percent": 0.9}, "structure": {"cell": {"a": 5.055, "c": 5.474}, "sites": [["Pb", "1a", 0, 0, 0], ["Al", "1d", "1/3", "2/3", 0.5], ["I", "1f", "2/3", "1/3", 0.5], ["O", "6l", 0.3836, 0.0038, 0.6933]], "relaxed_in": "r²SCAN", "starting_structure": "a calculated one from the Alexandria database"}, "ground_state": {"method": "r²SCAN", "program": "dft", "energy_above_hull_meV_per_atom": 0, "magnetic_order": "none"}, "notes_on_the_results": {"notes": ["Every transition is moved up by 0.87 eV, which makes the least direct gap 3.54 eV, as in HSE06. The band gap in HSE06 is 3.35 eV, and without phonons nothing is absorbed between the two.", "The transition across r²SCAN's least direct gap, at A, is allowed: its Kane energy 2|p|²/m is 1.73 eV, as a mean over polarisations (0.00 across c and 5.2 along c).", "Some polarisation reaches 1 per μm at 3.54 eV, and at 3.89 eV all of them do, a spread of 0.35 eV. By axis, it is first reached at 3.89 eV across c and 3.54 eV along c.", "Up to 11 eV, the mean ε₂, smoothed by 0.1 eV, has 5 peaks, of which the lowest in energy and the most prominent are 1.5 at 4.5 eV, 4.3 at 6.6 eV, 4.3 at 8.2 eV and 5.2 at 10.8 eV.", "Spin–orbit coupling, which is left out, narrows the least direct gap by 0.10 eV, and may move the onsets by as much."]}, "run_times": {"this_property": ["HSE06 single point with band energies (9 atoms, 81 k-points, bands at 5 k-points): 16 s on 16 vCPUs (AMD EPYC).", "r²SCAN single point with independent-particle optics (9 atoms, 150 k-points, 75-point k-mesh for the optics, 62 bands, k·p interpolation between the k-points): 28 s on 4 vCPUs (Intel Xeon).", "r²SCAN single point with independent-particle optics (9 atoms, 150 k-points, 1 k-point for the optics, 15 empty bands): 10 s on 4 vCPUs (Intel Xeon).", "Together these used 6.8 vCPU-minutes."]}}